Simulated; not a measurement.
{"formula": "Bi4V2O11", "space_group": "Cm", "property": "surface energy and band edges", "of": {"face": "(1 1 0)", "terminations": ["BiO, with O at 0.90 Å beneath it as cut", "Bi, with O at 0.29 Å beneath it as cut"]}, "method": {"name": "r²SCAN on a slab", "program": "dft"}, "notes": ["The slab's two sides differ, so its energy and stress are their means, and any pair of numbers is in the order of the terminations.", "The slab is bare and stoichiometric. A learned potential (PET-OMat) chose its cut.", "The values leave out spin–orbit coupling.", "The remaining notes are on the crystal's structure and ground state.", "With spin–orbit coupling a gap in r²SCAN is usually too narrow, so it needn't be nearer the real one than the gap without."], "caution": "Some of these results are doubtful; see the notes after them.", "values": {"mean_surface_energy_J_per_m2": null, "ionisation_energy_eV": null, "electron_affinity_eV": null}, "structure": {"cell": {"a": 5.68, "b": 15.153, "c": 5.63, "beta": 92.21}, "sites": [["Bi", "4b", 0, 0.1612, 0], ["Bi", "4b", 0.0706, 0.3238, 0.4774], ["V", "2a", 0.0725, 0, 0.5125], ["V", "2a", 0.502, 0, 0.9422], ["O", "2a", 0.2795, 0, 0.119], ["O", "2a", 0.3731, 0, 0.6435], ["O", "2a", 0.9185, 0, 0.7546], ["O", "4b", 0.132, 0.3988, -0.0022], ["O", "4b", 0.3007, 0.2471, 0.2246], ["O", "4b", 0.3202, 0.2501, 0.7071], ["O", "4b", 0.4914, 0.4023, 0.3817]], "relaxed_in": "r²SCAN", "starting_structure": "a calculated one from the Alexandria database", "slab": {"atoms": 51, "thickness_A": 15.9, "surface_cell": {"a": 5.63, "b": 8.09, "gamma": 90.8}}}, "ground_state": {"method": "r²SCAN", "program": "dft", "energy_above_hull_meV_per_atom": 17, "magnetic_order": "none"}, "notes_on_the_results": {"notes": ["As cut, the slab has an electric field inside, from a polar cut or from charge that passes between its sides, and it wasn't relaxed. Another termination of this face needn't have one. Such a field tilts a slab's levels, and makes its energy depend on its thickness. So its figures are unreliable, and none is given as a value.", "The cut breaks 13.2 Bi–O (2.19 to 2.33 Å) bonds per nm², besides 4.4 Bi–O (2.74 Å) contacts, for the two new faces together.", "The remaining notes are on the crystal's structure and ground state.", "The crystal's relaxation moved far from the starting structure.", "Such an estimate is often off by about 10 meV per atom. The estimate rests on a structure that a learned potential relaxed, and DFT didn't.", "Another structure of this formula, one from the Materials Project in space group P2_1/c, lies 11 meV per atom below the crystal.", "Without spin–orbit coupling, a wide gap in r²SCAN of an oxide of Bi is typically within about 10% of the measured edge of absorption."], "on_the_method": {"known_error": "None applies, since it gives no value."}}, "run_times": {"this_property": ["The learned potential PET-OMat, first guess at the structure, which DFT may not use (17 atoms): 9 s on 4 vCPUs (AMD EPYC).", "The learned potential PET-OMat, screening and relaxations of candidate slabs, 6 runs (at most 128 atoms): from 1.7 min (1 face) to 15 min (13 faces) on 16 vCPUs (AMD EPYC), summing to 43 min.", "r²SCAN single point, 26 runs: from 15 s (34 atoms, 40 k-points) to 17 min (170 atoms, 28 k-points, cell with vacuum) on 16 vCPUs (AMD EPYC), summing to 77 min.", "r²SCAN single point, 5 runs (17 atoms): from 19 s (56 k-points) to 26 s (72 k-points) on 4 vCPUs (AMD EPYC), summing to 1.9 min.", "r²SCAN relaxation in a fixed cell, 2 runs (2 k-points, cell with vacuum): 64 s (102 atoms, 8 steps) and 2.3 min (170 atoms, 10 steps) on 16 vCPUs (AMD EPYC).", "r²SCAN single point with band energies (170 atoms, 6 k-points, bands at 17 k-points, cell with vacuum): 6.6 min on 16 vCPUs (AMD EPYC).", "r²SCAN single point with band energies, 2 runs (17 atoms, bands at 1 k-point): 11 s (32 k-points) and 12 s (36 k-points) on 4 vCPUs (AMD EPYC).", "HSE06 single point with band energies (17 atoms, 36 k-points, bands at 4 k-points): 29 s on 16 vCPUs (AMD EPYC).", "HSE06 single point (102 atoms, 2 k-points, cell with vacuum): 2.5 min on 16 vCPUs (AMD EPYC).", "Together these used 36 vCPU-hours.", "These runs were for 7 cuts of its faces together."]}}